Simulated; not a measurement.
{"formula": "MnCuZn2", "space_group": "Fm-3m", "property": "a calculation that gave no result", "of": {"calculation": "magnetocrystalline anisotropy", "settings": {"functional": "r2SCAN", "self-consistent": false}}, "method": {"name": "magnetocrystalline anisotropy, for the crystal as relaxed in r²SCAN", "program": "dft"}, "notes": ["The remaining notes are on the crystal's structure and ground state.", "r²SCAN can give a metal moments that are too large, or that the real one lacks, and can choose the wrong order."], "structure": {"cell": {"a": 5.962}, "sites": [["Mn", "4a", 0, 0, 0], ["Cu", "4b", 0.5, 0.5, 0.5], ["Zn", "8c", 0.25, 0.25, 0.25]], "relaxed_in": "r²SCAN", "starting_structure": "a calculated one from the Open Quantum Materials Database"}, "ground_state": {"method": "r²SCAN", "program": "dft", "energy_above_hull_meV_per_atom": 28, "magnetic_order": "ferromagnetic"}, "notes_on_the_results": {"notes": ["It gave no orbital moments. Spin–orbit coupling is added to the collinear state by second variation. In r²SCAN the spin moments within atomic spheres are Mn 3.75, Zn −0.04 μB. The net spin moment gives μ₀M = 0.82 T. The crystal and its order are cubic, so to second order in the coupling no direction is favoured. The fourth-order constant that is left isn't calculated. In a metal it is usually some hundredths of a MJ/m³, but can be much more where an atom has a large orbital moment. Orbital moments within atomic spheres are all under 0.002 μB. The finest k-mesh has 729 points, with 42 empty bands and a smearing of 0.1 eV."]}, "run_times": {"this_calculation": ["r²SCAN single point with force-theorem magnetic anisotropy (4 atoms, 9×9×9 k-mesh, spin-polarised): 16 s on 4 vCPUs (AMD EPYC)."]}}